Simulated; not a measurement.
{"formula": "C36H36Fe2O2S2Sn", "space_group": "P1", "property": "band gap", "method": {"name": "HSE06, without phonons or spin–orbit coupling, but for the values that name the coupling", "program": "dft", "known_error": "In our tests on crystals of molecules or rare-gas atoms, HSE06's gap was 2 to 4.6 eV narrower than our G₀W₀'s and 3.8 narrower than one measured band gap, though 0.3 above one edge of absorption."}, "notes": ["If this gap lies between the filled and the empty d levels of Fe, HSE06 may overstate it, since in pyrite it sets such levels over 1 eV farther apart than GW does (Zhang and Jiang, 2021, Front. Chem. 9, 747972).", "HSE06's band edges were sought on its k-mesh, at points where the ground state's bands lie at or near their edges, and where its own levels pointed to a narrower gap. So a place that symmetry doesn't fix is usually taken from those bands, and is only rough.", "The change that spin–orbit coupling makes to the gap is from HSE06 made self-consistent with it.", "Coordinates of k are in the reciprocal axes of the conventional cell."], "values": {"band_gap_eV": 4.37, "gap_type": "direct", "valence_top_at": "near k = (0.33, 0.25, −0.17)", "conduction_bottom_at": "near k = (0.33, 0.25, −0.17)", "least_direct_gap_eV": 4.37, "band_gap_with_spin_orbit_eV": 4.33, "least_direct_gap_with_spin_orbit_eV": 4.33}, "structure": {"cell": {"a": 7.497, "b": 10.729, "c": 10.691, "alpha": 64.36, "beta": 83.87, "gamma": 76.55}, "sites": [["Fe", "1a", -0.007, 0.0041, -0.0013], ["Fe", "1a", 0.3901, 0.1693, 0.3728], ["Sn", "1a", 0.1798, 0.2353, 0.681], ["H", "1a", 0.009, 0.1982, 0.4086], ["H", "1a", 0.1229, 0.5743, 0.8835], ["H", "1a", 0.1021, 0.7131, 0.0744], ["H", "1a", 0.1437, 0.378, 0.1713], ["H", "1a", 0.1693, 0.4653, 0.731], ["H", "1a", 0.188, 0.3123, 0.8911], ["H", "1a", 0.2218, 0.9374, 0.4774], ["H", "1a", 0.2555, 0.8307, 0.204], ["H", "1a", 0.3207, 0.0775, 0.0141], ["H", "1a", 0.3294, 0.593, 0.5651], ["H", "1a", 0.3846, 0.3483, 0.7836], ["H", "1a", 0.4365, 0.2253, 0.092], ["H", "1a", 0.4469, 0.5155, 0.9027], ["H", "1a", 0.4266, 0.5202, 0.0661], ["H", "1a", 0.4812, 0.9548, 0.2812], ["H", "1a", 0.462, 0.7803, 0.8978], ["H", "1a", 0.5061, 0.9735, 0.6335], ["H", "1a", 0.5496, 0.6917, 0.633], ["H", "1a", 0.5905, 0.3848, 0.0399], ["H", "1a", 0.6835, 0.3072, 0.2642], ["H", "1a", 0.6824, 0.5761, 0.2265], ["H", "1a", 0.6772, 0.1223, 0.8299], ["H", "1a", 0.6746, 0.892, 0.0743], ["H", "1a", 0.6863, 0.9352, 0.8028], ["H", "1a", 0.7562, 0.0278, 0.4254], ["H", "1a", 0.8249, 0.8024, 0.5682], ["H", "1a", 0.8151, 0.3552, 0.6451], ["H", "1a", 0.8451, 0.2966, 0.8701], ["H", "1a", 0.8409, 0.9279, 0.2636], ["H", "1a", 0.8589, 0.1988, 0.6173], ["H", "1a", 0.8988, 0.4173, 0.9866], ["H", "1a", 0.905, 0.6708, 0.2975], ["H", "1a", 0.9159, 0.3583, 0.4876], ["H", "1a", 0.9685, 0.6365, 0.6065], ["H", "1a", 0.9507, 0.1749, 0.1389], ["H", "1a", 0.9864, 0.7736, 0.443], ["C", "1a", 0.1236, 0.1701, 0.3491], ["C", "1a", 0.1329, 0.9083, 0.8826], ["C", "1a", 0.1475, 0.8121, 0.0269], ["C", "1a", 0.1951, 0.2652, 0.2234], ["C", "1a", 0.2056, 0.0302, 0.8584], ["C", "1a", 0.237, 0.355, 0.784], ["C", "1a", 0.2338, 0.0318, 0.3846], ["C", "1a", 0.2304, 0.8732, 0.094], ["C", "1a", 0.2654, 0.0051, 0.9918], ["C", "1a", 0.3497, 0.1849, 0.1814], ["C", "1a", 0.3731, 0.0411, 0.2812], ["C", "1a", 0.3998, 0.2074, 0.5436], ["C", "1a", 0.4573, 0.6076, 0.5088], ["C", "1a", 0.4593, 0.3146, 0.4201], ["C", "1a", 0.4984, 0.5712, 0.3977], ["C", "1a", 0.5204, 0.0771, 0.5566], ["C", "1a", 0.5252, 0.4964, 0.9923], ["C", "1a", 0.5821, 0.6632, 0.546], ["C", "1a", 0.6116, 0.2528, 0.3584], ["C", "1a", 0.6067, 0.7346, 0.8977], ["C", "1a", 0.6506, 0.1049, 0.4451], ["C", "1a", 0.6554, 0.5986, 0.3175], ["C", "1a", 0.6641, 0.5879, 0.9467], ["C", "1a", 0.7314, 0.1038, 0.9275], ["C", "1a", 0.7471, 0.6824, 0.4733], ["C", "1a", 0.7297, 0.9829, 0.0564], ["C", "1a", 0.7321, 0.8216, 0.8438], ["C", "1a", 0.7792, 0.6534, 0.3563], ["C", "1a", 0.8204, 0.1969, 0.9486], ["C", "1a", 0.8169, 1.0023, 0.1569], ["C", "1a", 0.8515, 0.531, 0.946], ["C", "1a", 0.8736, 0.1342, 0.0906], ["C", "1a", 0.8884, 0.728, 0.5238], ["C", "1a", 0.9093, 0.2929, 0.5983], ["C", "1a", 0.9168, 0.7629, 0.8382], ["C", "1a", 0.9784, 0.6177, 0.8905], ["O", "1a", 0.1767, 0.4963, 0.444], ["O", "1a", 0.2386, 0.7853, 0.7138], ["S", "1a", 0.0725, 0.8764, 0.7457], ["S", "1a", 0.3418, 0.4943, 0.3516]], "relaxed_in": "r²SCAN+rVV10", "starting_structure": "a measured one from the Crystallography Open Database"}, "ground_state": {"method": "r²SCAN+rVV10", "program": "dft", "energy_above_hull_meV_per_atom": 241, "band_gap_eV": 2.91, "band_gap_with_spin_orbit_eV": 2.89, "magnetic_order": "none"}, "notes_on_the_results": {"notes": ["The valence bands are as high at the zone-boundary point k = (0.5, 0, 0.5), to within 0.01 eV.", "The conduction bands are as low at the zone-boundary point k = (0, 0.5, 0), to within 0.01 eV."]}, "run_times": {"this_property": ["HSE06 single point with band energies, 2 runs (79 atoms): 67 s (8 k-points, bands at 4 k-points) and 2.1 min (12 k-points, bands at 7 k-points) on 32 vCPUs (Intel Xeon).", "HSE06+SOC single point with band energies (79 atoms, 8 k-points, bands at 4 k-points): 16 min on 32 vCPUs (Intel Xeon).", "Together these used 10 vCPU-hours."]}}